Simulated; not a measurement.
{"formula": "Y2RhPt3Ge4", "space_group": "P-4m2", "property": "orbital make-up of the electronic states", "method": {"name": "r²SCAN, with Löwdin's projections of the states", "program": "our DFT code", "known_error": "In our tests on 61 crystals, our DFT code and VASP agreed within 0.05 eV on a centre and 1 point on a share nine times in ten, but another choice of orbitals often changes a share by 10 to 60% of itself, and typically moves a centre by 0.1 eV, or by 0.3 for an early metal's d and 0.7 for a metal's p."}, "notes": ["Our DFT code projects the states on free atoms' orbitals, made orthogonal by Löwdin's method, and our own script averages over energy, so counts and shares are approximate.", "A shell's centre is the mean energy of the middle 80% of its filled states, over all its element's atoms, and its marks are the means around their 10% and 90% points. Its count includes its share of the bonds, so a formally empty shell has one too.", "Energies are from the Fermi level, and states are counted down to −12 eV, or −17 for Y 4d, Ge 4s and Ge 4p. A shell may have gaps between its marks, so its centre is a mean and needn't be a level. Weight in a distant band can pull a mark far out, and the centre too.", "Densities of states are of both spins, and are converged to about 5%, except beside narrow peaks and in dips. Those at the Fermi level are averaged over about 0.1 eV, so beside a steep edge they take in its tail.", "The rest of the states lies in shells that aren't named, such as most elements' outer s, or in no orbital, as between the atoms. Most metals' empty p shells aren't projected on, so their neighbours' counts and shares take in part of that weight.", "The d shell of Y is wide enough to take in part of the neighbours' states, so its weight in the filled states and at the Fermi level can be too high.", "These states are calculated without spin–orbit coupling, which would split Pt 5d."], "structure": {"cell": {"a": 4.132, "c": 10.595}, "sites": [["Y", "2g", 0, 0.5, 0.2445], ["Rh", "1a", 0, 0, 0], ["Pt", "1b", 0.5, 0.5, 0], ["Pt", "2g", 0, 0.5, 0.6372], ["Ge", "1c", 0.5, 0.5, 0.5], ["Ge", "1d", 0, 0, 0.5], ["Ge", "2g", 0, 0.5, 0.8663]], "relaxed_in": "r²SCAN", "starting_structure": "a calculated one from the Alexandria database"}, "values": {"filled_shells": {"Y 4d": {"electrons_per_atom": 2.0, "centre_eV": -2.83, "lower_mark_eV": -8.1, "upper_mark_eV": -0.3}, "Rh 4d": {"electrons_per_atom": 8.4, "centre_eV": -3.0, "lower_mark_eV": -5.4, "upper_mark_eV": -1.4}, "Pt 5d": {"electrons_per_atom": 8.9, "centre_eV": -4.3, "lower_mark_eV": -6.2, "upper_mark_eV": -2.2}, "Ge 4s": {"electrons_per_atom": 1.4, "centre_eV": -9.49, "lower_mark_eV": -11.6, "upper_mark_eV": -2.9}, "Ge 4p": {"electrons_per_atom": 2.9, "centre_eV": -4.18, "lower_mark_eV": -7.3, "upper_mark_eV": -0.9}}, "states_at_the_fermi_level_per_eV_per_atom": 0.49, "mean_states_per_eV_per_atom_in_ranges_from_the_fermi_level": {"−1.5 to 0 eV": 0.44, "−0.3 to 0 eV": 0.44, "0 to 0.3 eV": 0.49, "0 to 1.5 eV": 0.42}, "shares_at_the_fermi_level_percent": {"Y 4d": 30, "Ge 4p": 27, "Pt 5d": 17, "Rh 4d": 13, "Ge 4s": 6, "the rest": 7}, "states_at_the_fermi_level_per_eV_per_atom_of_its_element": {"Y 4d": 0.74, "Rh 4d": 0.66, "Pt 5d": 0.28, "Ge 4s": 0.067, "Ge 4p": 0.33}}, "ground_state": {"method": "r²SCAN", "program": "our DFT code", "energy_above_hull_meV_per_atom": 17, "magnetic_order": "none"}, "notes_on_the_results": {"notes": ["Within 1.5 eV of the Fermi level the density of states, per eV and atom and averaged over about 0.1 eV, is highest (0.58) at −1.00 eV. Within 1.5 eV of the Fermi level it is lowest (0.32) at −0.50 eV."]}, "run_times": {"this_property": ["Our DFT code, r²SCAN single point with density of states (10 atoms, 324 k-points, 1,792-point k-mesh for the density of states): 27 s on 16 vCPUs (AMD EPYC)."]}}